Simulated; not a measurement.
{"formula": "TiFeSi", "space_group": "P-62m", "property": "magnetic ground state among collinear orders", "method": {"name": "r²SCAN", "program": "dft", "known_error": "On metals of V to Ni other than oxides and halides in our tests, it told rightly whether a magnet has a net moment or is an antiferromagnet in 82 of 96, made strong magnets' net moments 14% too large on average, and gave moments to 13 of 22 that have no magnetic order. Its competing phases and elements may have used any of our builds. Put on one zero, their energies agreed within 0.13 meV per atom in nine of ten, but about one magnetic run in fifty ended in another state."}, "notes": ["The moments are spins alone, and a site's is that within a sphere whose radius is about 0.4 of its atom's shortest bond.", "Plain r²SCAN's moments in the antiferromagnetic metals that we tested were about right where the measured ones are large, but 1 to 2 μB too high where those are about 2 μB or less. Plain r²SCAN also gives moments, small or large, to many metals that have no magnetic order."], "caution": "Some of these results are doubtful; see the notes after them.", "values": {"magnetic_order": "antiferromagnetic", "kind_of_order_is_decided_in_this_method": true, "net_moment_μB_per_formula_unit": 0.0, "site_moments_μB": {"Ti": [0.06, -0.06, 0.02, -0.02], "Fe": [2.0, -2.0, 1.84, -1.84]}, "list_of_orders": [{"order": "the ground state's order (spins opposed in 2/3 of the Fe–Fe pairs at 2.85 Å, none at 3.29 Å, 2/3 at 4.19 Å and 2/3 at 6.41 Å)", "energy_meV_per_magnetic_atom": -108}, {"order": "spins opposed in 2/3 of the Fe–Fe pairs at 2.85 Å, none at 3.29 Å, 2/3 at 4.19 Å and none at 6.41 Å", "energy_meV_per_magnetic_atom": -105}, {"order": "spins opposed in none of the Fe–Fe pairs at 2.85 Å, none at 3.29 Å, 2/3 at 4.19 Å and 2/3 at 6.41 Å", "energy_meV_per_magnetic_atom": -80}, {"order": "spins opposed in 2/3 of the Fe–Fe pairs at 2.85 Å, none at 3.29 Å, 1/3 at 4.19 Å and 2/3 at 6.41 Å", "energy_meV_per_magnetic_atom": -75}, {"order": "parallel spins (1.5 μB on Fe)", "energy_meV_per_magnetic_atom": 0}]}, "structure": {"cell": {"a": 6.411, "c": 3.334}, "sites": [["Ti", "3f", 0.408, 0, 0], ["Fe", "3g", 0.7458, 0, 0.5], ["Si", "1a", 0, 0, 0], ["Si", "2d", "1/3", "2/3", 0.5]], "relaxed_in": "r²SCAN", "starting_structure": "a calculated one from the Alexandria database"}, "ground_state": {"method": "r²SCAN", "program": "dft", "energy_above_hull_meV_per_atom": 0}, "notes_on_the_results": {"notes": ["By their coarse meshes of k-points, the list's energies can be several meV off.", "Spins are opposed in 2/3 of the Fe–Fe pairs at 2.82 Å and in none at 3.33 Å. The spins form alternating (100) layers, 1.4 to 2.7 Å apart.", "This is the lowest state found from 15 collinear starts. The list's distances and energies, per Fe, are from rougher runs with fewer k-points, on the structure relaxed from parallel spins. With the two compared states relaxed and with the full k-points, this state lies 117 meV per Fe below parallel spins. The list leaves out further states, from −39 up.", "By our own fit to the orders' energies, the couplings compete. So a non-collinear order, which this search leaves out, is likely to be lower.", "In its magnetic order, a distortion strains the crystal by up to 0.6% and shifts atoms by up to 0.02 Å, which is averaged out in the structure that is given."]}}